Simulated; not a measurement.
{"formula": "TaNi2TeSe", "space_group": "Pnma", "property": "Bader charges", "method": {"name": "r²SCAN+rVV10, with Bader's analysis of the density", "program": "our DFT code", "known_error": "In our tests on over 100 crystals, our DFT code's and VASP's mean charges of an element differed by 0.01 e in the median, and by about 0.3 e at most, in perchlorates, where our DFT code's match a calculation with all the electrons."}, "notes": ["A Bader charge is not an oxidation state: in a salt it's usually smaller, and in an alloy it also counts how the atoms share the space.", "Our own script averages the atoms' charges, and gives any maximum of the density on a bond between two like atoms of a non-metal or metalloid to those atoms.", "Electrons between the atoms, as in an electride, count as an atom's unless the density has a maximum there.", "The values leave out spin–orbit coupling."], "values": {"mean_charges_e": {"Ni": -0.38, "Ta": 1.51, "Te": -0.09, "Se": -0.67}, "mean_basin_volumes_Å3": {"Ni": 12.2, "Ta": 13.4, "Te": 28.4, "Se": 26.2}}, "structure": {"cell": {"a": 6.399, "b": 3.502, "c": 16.482}, "sites": [["Ni", "4c", 0.1005, 0.25, 0.1809], ["Ni", "4c", 0.2126, 0.25, 0.3198], ["Ta", "4c", 0.0937, 0.25, 0.7221], ["Te", "4c", 0.0935, 0.25, 0.9011], ["Se", "4c", 0.4066, 0.25, 0.1012]], "relaxed_in": "r²SCAN+rVV10", "starting_structure": "a calculated one from the Materials Project"}, "ground_state": {"method": "r²SCAN+rVV10", "program": "our DFT code", "energy_above_hull_meV_per_atom": 0, "magnetic_order": "none"}, "run_times": {"this_property": ["Our DFT code, r²SCAN+rVV10 single point with Bader charges (20 atoms, 224 k-points): 30 s on 16 vCPUs (AMD EPYC)."]}}